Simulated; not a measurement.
{"material": "amorphous Ge₂₆As₁₅Se₅₉", "nominal_atomic_percent": {"As": 15.0, "Ge": 26.0, "Se": 59.0}, "how_its_cells_were_made": "A learned potential (a NEP) cooled 6 melts of about 100 atoms (starting temperature 1200 K) at 0.7 K/ps, under 0.3 GPa, and another, PET-MAD, annealed them. VASP, in r²SCAN+rVV10 without spin, then relaxed each glass's atoms and volume at 0 K. The melts were cooled under a load, which was chosen to bring six trial glasses near their measured densities. So fast a quench leaves more disorder than a real glass has, and the composition may really crystallise or unmix.", "cell": "Number 4 of 6. One cell's values scatter about the glass's.", "atoms_in_the_cell": {"As": 16, "Ge": 27, "Se": 61}, "structure": {"method": "A learned potential's quench, last relaxed in r²SCAN+rVV10 by our DFT code.", "cubic_cell_side_angstrom": 14.449, "positions_angstrom": {"As": [[10.45, 2.44, 4.27], [13.88, 7.26, 13.59], [4.16, 9.65, 13.08], [6.1, 5.99, 6.86], [13.65, 3.36, 4.67], [6.29, 13.05, 9.53], [4.94, 8.42, 9.74], [3.05, 2.38, 5.67], [2.69, 5.79, 6.24], [11.94, 4.0, 2.97], [6.15, 5.1, 1.55], [10.71, 7.7, 0.06], [4.45, 7.67, 6.0], [12.37, 12.56, 9.13], [6.55, 2.67, 1.89], [8.22, 12.11, 8.25]], "Ge": [[7.48, 8.79, 0.69], [4.55, 3.2, 13.7], [7.48, 7.47, 3.81], [10.57, 9.77, 9.79], [6.13, 1.71, 5.47], [1.29, 11.42, 7.09], [11.94, 7.56, 2.22], [0.67, 5.18, 10.42], [2.56, 7.95, 10.76], [5.01, 12.08, 1.0], [8.55, 1.36, 7.96], [0.56, 1.84, 9.58], [4.89, 11.33, 6.91], [7.72, 3.46, 12.43], [10.42, 3.76, 8.65], [12.16, 11.16, 7.08], [12.08, 11.76, 3.37], [11.62, 6.27, 9.97], [0.34, 12.91, 8.78], [2.37, 2.74, 12.53], [9.99, 1.3, 0.56], [0.49, 14.06, 12.26], [7.7, 12.66, 14.24], [0.27, 9.7, 2.02], [2.0, 5.02, 2.9], [12.77, 13.46, 0.83], [2.91, 11.44, 3.81]], "Se": [[11.36, 5.7, 7.65], [14.27, 7.11, 1.65], [13.77, 12.38, 13.43], [12.71, 10.58, 10.44], [2.9, 5.64, 9.98], [1.99, 9.29, 3.72], [8.61, 10.53, 13.8], [10.93, 4.22, 10.92], [0.86, 6.31, 4.81], [13.42, 1.02, 11.14], [12.66, 9.42, 3.67], [1.7, 12.68, 10.71], [4.9, 2.54, 7.33], [3.05, 7.58, 13.2], [8.34, 5.85, 2.2], [5.14, 11.18, 4.55], [6.95, 12.97, 2.04], [2.81, 1.97, 10.33], [4.06, 2.69, 1.54], [8.92, 11.33, 10.43], [9.95, 7.75, 10.81], [6.14, 1.62, 13.05], [4.29, 0.78, 4.32], [12.49, 1.24, 4.67], [6.97, 10.26, 7.36], [6.12, 9.21, 11.64], [14.06, 12.97, 2.8], [12.39, 9.18, 13.65], [14.07, 9.87, 6.53], [9.37, 0.8, 2.78], [0.57, 0.54, 7.64], [14.2, 3.84, 8.68], [12.39, 1.31, 0.4], [4.75, 13.53, 7.72], [3.87, 4.43, 4.61], [10.92, 1.46, 8.18], [10.55, 9.44, 7.45], [11.09, 12.49, 5.36], [11.29, 6.11, 3.98], [9.33, 3.48, 14.44], [5.02, 9.65, 0.97], [5.09, 7.31, 3.71], [8.29, 9.5, 2.94], [1.83, 0.78, 13.83], [7.92, 0.2, 5.98], [8.14, 3.7, 7.98], [6.14, 6.35, 9.24], [3.08, 10.11, 7.9], [0.47, 4.2, 12.63], [6.01, 5.19, 13.52], [11.97, 5.76, 13.78], [13.81, 7.2, 10.4], [1.84, 12.93, 5.35], [0.94, 2.75, 3.13], [5.5, 12.69, 13.22], [7.07, 3.47, 4.14], [8.14, 7.1, 6.04], [9.29, 14.18, 13.33], [2.89, 12.74, 1.78], [10.87, 12.11, 1.38], [7.29, 0.75, 9.88]]}}, "density": {"method": "The volume that VASP's r²SCAN+rVV10 gave after the learned potential's quench.", "known_error": "It was about 4% under the measured density in 32 chalcogenide glasses and films.", "g_per_cm3": 4.39}, "thermal_conductivity": {"method": "Calculated by the harmonic theory of Allen and Feldman, in r²SCAN+rVV10 without spin, by our plane-wave PAW DFT code. That relaxed the cell's atoms again at its volume, to 0.003 eV/Å, and found its force constants by perturbation theory, at 300 eV and Γ. They were interpolated to 4×4×4 wavevectors, with the long-ranged forces of the Born charges. A mode's diffusivity sums its couplings to the others by the heat flux, and we gave that sum's delta function a Gaussian's standard deviation of 0.4 meV, which is four spacings of the lower half of the modes. The modes have Bose–Einstein statistics, and the structure is frozen at every temperature. Anharmonicity, the long free paths of sound waves, any electrons' heat and a film's interfaces are left out.", "known_error": "It usually reads low, and it failed its check on changes. For about 35 chalcogenide glasses and films at room temperature, it gave a median of about 0.75 of the measured value, and 0.6 to 1.15 for eight in ten. Most bulk selenides read about 0.7, as did Ge₂Sb₂Te₅, the best-measured film, while one laboratory's films and two Te-rich glasses mostly read high. It followed the changes among bulk Ge–Ga–Se glasses, but among like tellurides it did worse than assuming none. Other temperatures are unchecked, and many such glasses soften or crystallise below 600 K.", "at_300_k_w_per_m_k": 0.155, "along_x_y_and_z_at_300_k_w_per_m_k": [0.157, 0.164, 0.143], "by_temperature_w_per_m_k": {"100 K": 0.137, "150 K": 0.147, "200 K": 0.151, "250 K": 0.154, "300 K": 0.155, "400 K": 0.156, "500 K": 0.157, "600 K": 0.157}}, "dielectric_response": {"method": "Perturbation theory in r²SCAN+rVV10 by our DFT code, on one shifted k-point, with the ions' part from the harmonic modes at Γ. One soft mode can dominate that part in a cell.", "known_error": "These weren't checked against measurements, and defect levels in a quenched cell's gap can inflate them. In 99 chalcogenide cells the electronic constant was a median 6% above that of a method in VASP, and the static one 9%.", "electronic_dielectric_constant": 7.48, "static_dielectric_constant": 10.4, "mean_born_charges_e": {"As": 1.18, "Ge": 2.21, "Se": -1.29}}, "run_times": ["r²SCAN+rVV10 relaxation, perturbation theory with a field and Allen–Feldman sums in our DFT code (104 atoms): 1,249 s on 16 vCPUs (AMD EPYC)."]}